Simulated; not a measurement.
{"formula": "MoS2", "space_group": "R3m", "property": "a dopant's or impurity's charge states, levels and formation energy", "of": {"defect": "interstitial P"}, "series": ["Guests between the atoms in MoS2 (R3m)", "P between the atoms in different crystals"], "results": {"r²SCAN+rVV10": {"method": {"name": "r²SCAN+rVV10 supercell at one k-point, searched from several starting structures in PBEsol, corrected for its size, and set against HSE06's band edges, with the energies of the states that are stable or nearly so from a larger supercell of 96 atoms at four k-points", "program": "VASP 6.6.1 for the supercells and the alignment of the band edges, and our DFT code for the host's permittivities, gap in HSE06 and competing phases, with our own scripts for the search, the relaxations and the size correction", "known_error": "As it's run here, against 10 measured levels of interstitials (all in Si or Ge), this method was 0.08 eV off on average, or 7% of the gap (18% at worst), where guessing mid-gap is 27% off. Any that it didn't find in the gap (2) count as at its edge. That passed our mark. The tests of the method as it's run here weren't blind: the calculation, and our rules for which values count, were refined after results on those cases had been seen, though nothing was fitted to them. Formation energies were checked only for 8 interstitial 3d metals in Si, and were 0.43 eV (16%) from measured ones on average, and mostly too low.", "formation_energies": "They are VASP's, all raised by 0.01 eV, which is our DFT code's difference from it on single points at a charge of −1, each with its own elements. That is because VASP's PAW files here are lighter."}, "values": {"host_band_gap_in_HSE06_eV": 1.43, "stable_charges": [0, -1], "transition_levels": [{"charges": "0/-1", "above_valence_band_eV": 0.24, "below_conduction_band_eV": 1.18}], "formation_energy_with_fermi_level_at_valence_band_top_eV": {"+3": 3.44, "+2": 3.42, "+1": 3.46, "0": 3.27, "-1": 3.51}, "formation_energy_with_fermi_level_in_mid_gap_eV": 2.8, "growth_for_these_energies": {"favours_the_defect": "most", "chemical_potentials_from_elements_at_0_K_eV": {"P": 0.0}, "in_equilibrium_with": ["elemental P"]}, "unpaired_electrons": {"0": 1, "-1": 0}, "capture_of_a_carrier": {"check_of_the_relaxation_energy": {"method": "r²SCAN+rVV10 in VASP, on its own structures, corrected for each cell's size", "in_the_first_supercell_at_one_k_point_eV": 0.15, "in_96_atoms_with_four_k_points_eV": 0.14}, "charge_before": 0, "captures": "electron", "zero_phonon_line_eV": 1.18, "relaxation_energy_eV": 0.15, "mean_phonon_energy_meV": 37, "huang_rhys_factor": 4.1, "classical_barrier_to_nonradiative_capture_eV": 1.8, "emission_peak_if_radiative_eV": 1.03, "emission_width_at_300_K_eV": 0.22}}, "bader_charges": {"method": "Bader's partition of r²SCAN+rVV10's density in our DFT code, on VASP's structures and spins, in units of e. They are usually much smaller than formal charges.", "by_the_cell's_charge": {"0": {"guest": 0.3, "nearest_neighbours": [{"element": "Mo", "count": 2, "mean_charge": 1.24, "in_the_perfect_crystal": 1.33}, {"element": "S", "count": 1, "mean_charge": -0.71, "in_the_perfect_crystal": -0.66}]}, "−1": {"guest": 0.39, "nearest_neighbours": [{"element": "S", "count": 1, "mean_charge": -0.94, "in_the_perfect_crystal": -0.66}]}}}, "second_code": {"method": "Our DFT code repeated the stable states in r²SCAN+rVV10 as single points on VASP's structures and spins, with its own PAW files and its own energies of the elements. It then searched each for a lower electronic state, with the spin free and the atoms held. The structures, the band edges, any change in a larger supercell and any hydrogen-like estimate are taken from the first calculation, so those aren't checked.", "levels_above_valence_band": {"(0/−1)": {"VASP_eV": 0.24, "dft_eV": 0.24, "difference_as_percent_of_the_gap": -0.6}}, "formation_energy_from_the_elements_in_mid_gap": {"VASP_eV": 2.78, "dft_eV": 2.8, "difference_as_percent": 0.5}, "search_by_charge": {"0": "It found no state more than 0.05 eV lower.", "−1": "It found no state more than 0.05 eV lower."}}, "g0w0": {"method": "Our DFT code ran G₀W₀ from r²SCAN, without spin–orbit coupling, on the host's own cell, with a k-mesh of 9×9×4, and on the defect's closed shells, with the supercell's 48 sites and one k-point. A closed shell's quasiparticle gives the level with the atoms held, and our own code corrects that for the cell's size, taking its charge as a point. It also adds the change that treating the layers as dielectric slabs makes to r²SCAN+rVV10's level in that cell. VASP's energy of the relaxation that follows is added where an electron leaves, and subtracted where one arrives. A level that takes several electrons at once is the mean of its steps. These levels weren't converged in the cell's size or checked against measurements, and a d or f level can depend strongly on the functional from which G₀W₀ starts.", "host's_gap_eV": 1.37, "levels": {"(0/−1)": {"r²SCAN+rVV10's_level_as_percent_of_HSE06's_gap": 17, "G₀W₀'s_level_above_its_valence_band_eV": 0.19, "as_percent_of_its_gap": 14, "steps": [{"from_charge": -1, "to_charge": 0, "G₀W₀'s_level_with_the_atoms_held_eV": 0.18, "r²SCAN+rVV10's_relaxation_energy_eV": 0.12, "change_in_a_larger_supercell_eV": -0.1}]}}}}, "HSE06": {"method": {"name": "HSE06 supercell at one k-point, with the atoms relaxed from where r²SCAN+rVV10 left them after a search in PBEsol, and corrected for its size, with r²SCAN+rVV10's changes of energy in a larger supercell of 96 atoms at four k-points", "program": "Our DFT code, after the semilocal runs in VASP 6.6.1, with our own scripts for the search, the relaxations and the size correction", "known_error": "As it's run here, against 9 measured levels of interstitials (all in Si or Ge), this method was 0.13 eV off on average, or 12% of the gap (28% at worst), where guessing mid-gap is 26% off. Any that it didn't find in the gap (2) count as at its edge. That missed our pass mark, since it lacked over a fifth of the levels. It gave no value for 1 more. The tests of the method as it's run here weren't blind: the calculation, and our rules for which values count, were refined after results on those cases had been seen, though nothing was fitted to them."}, "values": {"host_band_gap_eV": 1.3, "stable_charges": [0, -1], "transition_levels": [{"charges": "0/-1", "above_valence_band_eV": 0.1, "below_conduction_band_eV": 1.2}]}}, "DD-RSH-CAM": {"method": {"name": "DD-RSH-CAM supercell at one k-point, with the atoms relaxed from where r²SCAN+rVV10 left them after a search in PBEsol, and corrected for its size, with r²SCAN+rVV10's changes of energy in a larger supercell of 96 atoms at four k-points", "program": "Our DFT code, after the semilocal runs in VASP 6.6.1, with our own scripts for the search, the relaxations and the size correction", "known_error": "As it's run here, against 9 measured levels of interstitials (all in Si or Ge), this method was 0.23 eV off on average, or 20% of the gap (54% at worst), and mostly too high, where guessing mid-gap is 26% off. Any that it didn't find in the gap (2) count as at its edge. That missed our pass mark, since it lacked over a fifth of the levels. It gave no value for 1 more. The tests of the method as it's run here weren't blind: the calculation, and our rules for which values count, were refined after results on those cases had been seen, though nothing was fitted to them."}, "values": {"host_band_gap_eV": 1.32, "stable_charges": [0, -1], "transition_levels": [{"charges": "0/-1", "above_valence_band_eV": 0.13, "below_conduction_band_eV": 1.19}]}}}, "agreement": "The functionals r²SCAN+rVV10, HSE06 and DD-RSH-CAM agree that this defect can turn negative (an acceptor level), and that it is stable at a charge of 0 and −1. A level counts here however deep it is, and needn't dope the crystal. The one level that can be compared is (0/−1): r²SCAN+rVV10, HSE06 and DD-RSH-CAM put it 17%, 8% and 10% of the way up their gaps, and differ by 9% of the gap. These results aren't independent: the hybrids start from r²SCAN+rVV10's structures and spins, or from each other's, and try no other charge, and r²SCAN+rVV10 takes HSE06's band edges.", "formation_energy_from_the_elements_in_mid_gap": {"about": "The guest comes from its element at 0 K, and any atom that it replaces returns to its own, so no compound limits their chemical potentials. The Fermi level is in the middle of HSE06's gap, and each method has its own lowest charge there. The elements have r²SCAN's structures and magnetic orders in each method, but for weak moments and moves worth under 0.05 eV, and any change that r²SCAN found in a larger supercell is added in each. Unless it's noted otherwise, the r²SCAN and rev-vdW-DF2 values are VASP's, shifted by our DFT code's difference from it on single points in r²SCAN. The HSE06 value comes from the same code and supercells as its levels, with no dispersion forces. The rev-vdW-DF2 value comes from single points in VASP on r²SCAN's structures and spins, at each charge within 0.5 eV of the lowest in r²SCAN. HSE06's and rev-vdW-DF2's formation energies haven't been checked against measurements.", "r²SCAN+rVV10": {"program": "VASP, shifted towards our DFT code", "charge": -1, "energy_eV": 2.8}, "HSE06": {"program": "our DFT code", "charge": -1, "energy_eV": 2.82, "by_charge_with_fermi_level_at_valence_band_top_eV": {"0": 3.37, "−1": 3.47}}, "rev-vdW-DF2": {"program": "VASP, shifted towards our DFT code", "charge": -1, "energy_eV": 2.69}, "agreement": {"on_the_sign": "they agree", "spread_eV": 0.13, "spread_as_percent_of_the_mean_size": 5}}, "explaining_quantities": {"about": "These are for the first supercell, and the charges that came out stable, except those whose energy is only an estimate. Each functional relaxes from the last one's structure, and stops once it's predicted to gain under 8 meV more (16 in r²SCAN, after its first step), so distances may be a few hundredths of an Å off its own minimum, or still the last one's. One k-point can split bonds that should be equal, by as much as 6% for a soft centre in a narrow gap, and so a splitting of that size doesn't show a real distortion. A guest's move off its site may be false too. Orbitals are Kohn–Sham ones at the supercell's one k-point, which misses the band edges, and count from that functional's own valence-band top with no correction for the cell's charge, so they aren't transition levels. The nearest atoms needn't all be bonded.", "host_band_edges_on_r²SCAN+rVV10's_structure_with_the_mean_potentials_aligned": {"r²SCAN+rVV10": {"valence_band_top_eV": 0.0, "conduction_band_bottom_eV": 1.03}, "HSE06": {"valence_band_top_eV": -0.29, "conduction_band_bottom_eV": 1.14}}, "host_static_permittivity_in_r²SCAN_principal_values": [5.9, 14.9, 14.9], "r²SCAN+rVV10": {"moments_and_shares": "within VASP's atomic spheres", "by_charge": {"0": {"nearest_atoms_Å": {"S": [1.92], "Mo": [2.31, 2.32, 2.36]}, "largest_move_of_a_host_atom_Å": 1.52, "the_cell's_moment_μB": 1, "moment_on_the_guest_μB": -0.01, "highest_filled_orbital": {"eV": -0.38, "percent_on_the_guest": 1}, "lowest_empty_orbital": {"eV": 0.06, "percent_on_the_guest": 1}}, "-1": {"nearest_atoms_Å": {"S": [1.89], "Mo": [2.32, 2.33, 2.33]}, "largest_move_of_a_host_atom_Å": 1.45, "the_cell's_moment_μB": 0, "highest_filled_orbital": {"eV": -0.18, "percent_on_the_guest": 1}, "lowest_empty_orbital": {"eV": 1.15, "percent_on_the_guest": 0}}}}, "HSE06": {"moments_and_shares": "Hirshfeld's and Voronoi's, in our DFT code", "by_charge": {"0": {"nearest_atoms_Å": {"S": [1.91], "Mo": [2.31, 2.32, 2.36]}, "largest_move_of_a_host_atom_Å": 1.53, "the_cell's_moment_μB": 1, "moment_on_the_guest_μB": 0.04, "highest_filled_orbital": {"eV": -0.49, "percent_on_the_guest": 3}, "lowest_empty_orbital": {"eV": 0.41, "percent_on_the_guest": 5}}, "-1": {"nearest_atoms_Å": {"S": [1.88], "Mo": [2.33, 2.33, 2.33]}, "largest_move_of_a_host_atom_Å": 1.46, "the_cell's_moment_μB": 0, "highest_filled_orbital": {"eV": -0.3, "percent_on_the_guest": 5}, "lowest_empty_orbital": {"eV": 1.53, "percent_on_the_guest": 1}}}}, "DD-RSH-CAM": {"moments_and_shares": "Hirshfeld's and Voronoi's, in our DFT code", "by_charge": {"0": {"nearest_atoms_Å": {"S": [1.91], "Mo": [2.31, 2.32, 2.36]}, "largest_move_of_a_host_atom_Å": 1.53, "the_cell's_moment_μB": 1, "moment_on_the_guest_μB": 0.03, "highest_filled_orbital": {"eV": -0.46, "percent_on_the_guest": 3}, "lowest_empty_orbital": {"eV": 0.42, "percent_on_the_guest": 5}}, "-1": {"nearest_atoms_Å": {"S": [1.88], "Mo": [2.33, 2.33, 2.33]}, "largest_move_of_a_host_atom_Å": 1.47, "the_cell's_moment_μB": 0, "highest_filled_orbital": {"eV": -0.27, "percent_on_the_guest": 5}, "lowest_empty_orbital": {"eV": 1.55, "percent_on_the_guest": 1}}}}}, "structure": {"host": {"relaxed_in": "r²SCAN+rVV10", "relaxed_by": "our DFT code", "cell": {"a": 3.175, "c": 18.585}, "sites": [["Mo", "3a", 0, 0, 0], ["S", "3a", 0, 0, 0.2497], ["S", "3a", 0, 0, 0.417]], "starting_structure": "a measured one from the Crystallography Open Database"}, "defect_in_r²SCAN+rVV10": {"supercell_vectors_Å": [[6.351, -3.667, -6.195], [0.0, 7.333, -6.195], [6.351, 3.667, 6.195]], "the_16_nearest_atoms_from_the_guest_by_charge_Å": {"0": [["S", -0.22, -0.32, 1.88], ["Mo", 1.68, 0.92, -1.29], ["Mo", -1.69, 0.91, -1.31], ["Mo", -0.01, -1.96, -1.31], ["S", 0.0, -0.03, -2.82], ["S", -1.63, 2.63, 0.39], ["S", 1.62, 2.64, 0.4], ["S", 3.14, -0.01, 0.38], ["S", -3.15, -0.01, 0.36], ["S", 1.52, -2.78, 0.36], ["S", -1.54, -2.79, 0.35], ["Mo", 0.0, 3.57, -1.07], ["Mo", 3.15, -1.86, -1.12], ["Mo", -3.16, -1.87, -1.13], ["S", 1.58, 0.88, 3.61], ["S", -1.59, 0.9, 3.63]], "-1": [["S", -0.04, -0.01, 1.89], ["Mo", 1.67, 0.96, -1.3], ["Mo", -1.67, 0.96, -1.31], ["Mo", 0.0, -1.93, -1.31], ["S", 0.0, -0.01, -2.83], ["S", -1.61, 2.66, 0.4], ["S", -3.11, 0.05, 0.39], ["S", 1.61, 2.66, 0.4], ["S", 3.11, 0.05, 0.4], ["S", 1.5, -2.73, 0.41], ["S", -1.51, -2.73, 0.4], ["Mo", 0.0, 3.63, -1.06], ["Mo", 3.14, -1.82, -1.05], ["Mo", -3.15, -1.83, -1.06], ["S", 1.61, 0.92, 3.69], ["S", 0.0, -1.86, 3.69]]}}}, "notes": {"on all the methods": ["Charges from +3 to −3 were calculated, in a supercell of 48 atoms whose images lie 9.6 Å apart. There, at one mean-value k-point, away from Γ, VASP relaxed 127 defect structures with PBEsol, and then, with r²SCAN+rVV10, the best at each charge that the defect held. A relaxation stops, often at its first step in the second functional, once it is predicted to gain under 4 meV more in the first or 8 meV in the second (16 after its first step), and that gain is counted. One that runs out of steps may have up to 50 meV left. The size correction (after Kumagai and Oba) uses a static permittivity of 5.9 to 14.9 by axis. That correction takes the crystal as uniform, and served for the search's comparisons of sites, structures and spins in PBEsol and r²SCAN+rVV10, and for relaxation energies. For the formation energies and levels it was then replaced, in each functional and supercell, by a like correction for a Gaussian charge in a stack of dielectric slabs, one for each layer, with 0.7 Å of vacuum between them and the same overall permittivities. That includes a dipole across the nearest gap between layers, whose size was matched to the far atoms' potentials. None of the tests against measurements used the slabs. Of the structures in PBEsol, 60 began from random places, at charges of +3, +2, +1, 0 and −1, and four of these came to no usable end. Where PBEsol left other forms near the best there, the lowest few were relaxed in r²SCAN+rVV10 too. Last, seven in PBEsol began from the best structure of a nearby charge. That stage, with its finds carried to nearby charges, lowered the first supercell's own state by 0.07 eV at +1, 0.48 eV at 0 and 0.14 eV at −1.", "Each layer's mean position in its plane was held, since in a supercell one defect can make whole layers slide, as it couldn't in a large crystal.", "Only its likeliest places and some random ones were calculated, so a lower one may have been missed.", "A guest that takes a host atom's site, and leaves that atom between the others, can count as this defect too, but the search often misses such forms. The values aren't compared with those of the two as separate defects, which may cost less.", "At a charge of 0 it has in effect taken one S's site in the first supercell, so the atom without a site is the host's.", "Only the nearest neighbours are listed, so longer bonds may be left out.", "Every value leaves out spin–orbit coupling, which in r²SCAN+rVV10 narrows the host's gap by 0.03 eV (3%).", "The host was relaxed with its symmetry kept. On a coarser k-mesh that both codes took, VASP's gap with the supercell's PAW files differs from our DFT code's in HSE06 by +0.014 eV (+1.0%), and in DD-RSH-CAM by +0.005 eV (+0.4%).", "DD-RSH-CAM's share of exact exchange comes from the electronic permittivity in r²SCAN, and wasn't made self-consistent. Fitted to the screening in the random-phase approximation on r²SCAN's bands, its inverse range is 1.39 Å⁻¹.", "The search can still miss a lower structure. In 91 settled defects of a random sample, twelve further random starting structures at each charge that they held lowered the least energy at some Fermi level by over 0.1 eV in 11, in r²SCAN's first supercell. The median of those falls was 0.4 eV (17% of the gap), and the largest 1.9 eV. Counting unstable charges too, 27 of 424 states fell by over 0.1 eV. This record's values include no such further random structures.", "At a charge of +1, 0 and −1, the stage with random starts replaced the search's earlier state, for a gain of under 0.5 eV. That earlier state didn't go on to any larger supercell or hybrid, where it could be the lower. ", "To scale any error here, 0.1 eV is 7% of this crystal's gap in HSE06. The tests and other runs of ours that the methods' notes cite mostly used earlier builds of the programs."], "on r²SCAN+rVV10": ["Aligned by the mean electrostatic potential, HSE06's valence-band top lies 0.29 eV below r²SCAN+rVV10's, and its conduction-band bottom 0.11 eV above r²SCAN+rVV10's, whose gap is 1.03 eV with the supercell's settings. Unless it is said below, a deep level stays put while those edges move, so its depth changes by that edge's shift.", "With r²SCAN+rVV10, VASP also relaxed the states that are stable or nearly so in a larger supercell, of 96 atoms whose images lie 12.7 Å apart, and corrected them likewise. That changed their energies by +0.02 eV at +3, −0.01 eV at +2, −0.13 eV at 0 and −0.23 eV at −1. In that cell they and the perfect crystal were last relaxed with four k-points in place of one, which by itself changed their energies by up to 0.02 eV. One more state was run in that cell, but at a charge of +1, a carrier that was held in the first cell didn't stay localised there by our test, which can be too strict, so its energy is less sure. The results include those changes, while the structures and the relaxation that follows a capture are the first cell's. Any other charge takes the change of the nearest one that was repeated. Counting from the valence-band top, the first cell alone gave (0/−1) at 0.35 eV. A still larger cell might move (0/−1) and the formation energy by up to as much again, either way.", "No positive state was found to be stable in the gap (though the crossing (+2/0) lies only 0.08 eV inside the valence band).", "At a charge of −1, it has 1 S at 1.89 Å, and one S atom has moved 1.4 Å away from it. At a charge of 0, with one unpaired electron and 65% of the atoms' spin on one S and two Mo, it has 1 S at 1.92 Å and 2 Mo at 2.32 Å, and one S atom has moved 1.5 Å away from it, and two S have formed a bond of 2.44 Å.", "At a charge of +3 it or the atoms near it can rearrange, but the best such structure that was found misses being stable by 0.17 eV where it comes nearest: it has 6 S at 2.26 to 2.62 Å.", "At a charge of 0 the defect can capture an electron from the conduction-band bottom, which frees 1.18 eV. The atoms then move, by 2.4 amu^½ Å in mass-weighted distance, and give 0.15 eV to phonons, so the emission peaks at 1.03 eV. By the forces that set off that motion, the phonons' mean energy is 37 meV, and so the Huang–Rhys factor is 4.1. That makes the band 0.17 eV wide at half its height in the cold, and 0.22 eV at 300 K. The two states' parabolas cross 1.8 eV up, which is the classical barrier to capture without light. Any error in HSE06's gap passes into these energies. Stiff modes rule the phonons' mean energy, so the Huang–Rhys factor is a lower bound. In our tests of an earlier version of this method in GaN, emission peaks were 0.15 to 0.9 eV too low, or 4 to 26% of its gap.", "With the Fermi level at the valence-band top, the formation energy is 8.93 eV at a charge of −3. By these runs that charge is never stable, and in a larger cell the defect may not keep it.", "The size correction reaches 2.1 eV in the first supercell, so the energy at a charge of +3 is less sure.", "The chemical potentials rest on energies at 0 K in r²SCAN+rVV10, by our DFT code, of the elements, the host and any competing phases, each relaxed within its symmetry and searched for lower magnetic states in small cells. Those phases were picked from lists of known and predicted crystals by earlier calculations and learned potentials' estimates, so one may have been missed. Unmeasured cells that seem to be only the host with a little of the guest weren't counted."], "on HSE06": ["Our DFT code then relaxed the perfect cell and seven of the defect's structures in HSE06, on the same lattice but without dispersion forces. The perfect cell's atoms moved by up to 0.02 Å, which gained 0.12 eV, and the defect's structures were given the same moves beforehand. The valence-band top and the gap of 1.30 eV are HSE06's by our DFT code for the crystal's own cell, whose atoms were relaxed likewise, but on a k-mesh and with its symmetry kept. That narrowed the gap by 0.13 eV.", "At each structure's end our DFT code searched for a lower electronic state, with the net spin free. The atoms were held in that search, so it can miss a state that is lower only once they have moved. For the states that count it found none more than 0.03 eV lower.", "With r²SCAN+rVV10, VASP also relaxed the states that are stable or nearly so in a larger supercell, of 96 atoms whose images lie 12.7 Å apart, and corrected them likewise. That changed their energies by +0.02 eV at +3, −0.01 eV at +2, −0.13 eV at 0 and −0.23 eV at −1. In that cell they and the perfect crystal were last relaxed with four k-points in place of one, which by itself changed their energies by up to 0.02 eV. One more state was run in that cell, but at a charge of +1, a carrier that was held in the first cell didn't stay localised there by our test, which can be too strict, so its energy is less sure. HSE06 wasn't run in that cell, and its energies at those charges are given the same changes. A still larger cell might move a level by up to as much again, either way. Any other charge takes the change of the nearest one that was repeated.", "As the Fermi level rises through the gap, the defect's charge goes from 0 to −1. (0/−1) lies 0.10 eV above the valence-band top and 1.20 eV below the conduction-band bottom. No positive state was found to be stable in the gap (though the crossing (+1/0) lies only 0.35 eV inside the valence band).", "Counting from the valence-band top, the study from r²SCAN+rVV10's energies, in HSE06's gap of 1.43 eV on r²SCAN's structure, has (0/−1) at 0.24 eV.", "At a charge of −1, it has 1 S at 1.88 Å, and one S atom has moved 1.5 Å away from it. At a charge of 0, with one unpaired electron and 53% of the atoms' spin on one S and one Mo, it has 1 S at 1.91 Å and 2 Mo at 2.32 Å, and one S atom has moved 1.5 Å away from it, and two S have formed a bond of 2.46 Å.", "At a charge of +3 it can rearrange, but the best such structure that was found misses being stable by 0.46 eV where it comes nearest: it has 6 S at 2.25 to 2.64 Å.", "The defect's own relaxation in HSE06 gained 0.02 eV at +3, 0.01 eV at +2, 0.02 eV at +1, 0.02 eV at 0, 0.01 eV at −1 and 0.06 eV at −3.", "The search can miss holes that are trapped on separate anions, and the hybrid was given a further start for them only where its notes say so, on one choice of atoms. So a state with several holes may lie lower than any here, by some tenths of an eV or more, which would move or add levels on the valence band's side."], "on DD-RSH-CAM": ["Our DFT code then relaxed the perfect cell and seven of the defect's structures in DD-RSH-CAM, on the same lattice but without dispersion forces. The perfect cell's atoms moved by up to 0.02 Å, which gained 0.13 eV, and the defect's structures were given the same moves beforehand. The valence-band top and the gap of 1.32 eV are DD-RSH-CAM's by our DFT code for the crystal's own cell, whose atoms were relaxed likewise, but on a k-mesh and with its symmetry kept. That narrowed the gap by 0.13 eV. DD-RSH-CAM's share of exact exchange falls from 100% at short range to 8% at long range, which is the inverse of the crystal's electronic permittivity, and is half way between at 0.3 Å. Where a band edge is made of d levels whose shell isn't full, DD-RSH-CAM's gap can be far too wide: by 1 to 3 eV in the monoxides from MnO to NiO (Liu et al., 2020, J. Phys.: Condens. Matter 32, 015502). In our tests it is 0.7 eV too wide in TiO₂, whose shell is empty, and in LiCoO₂, whose cobalt has no moment, it is 6.5 eV where HSE06 gives 4.2.", "At each structure's end our DFT code searched for a lower electronic state, with the net spin free. The atoms were held in that search, so it can miss a state that is lower only once they have moved. For the states that count it found none more than 0.03 eV lower.", "With r²SCAN+rVV10, VASP also relaxed the states that are stable or nearly so in a larger supercell, of 96 atoms whose images lie 12.7 Å apart, and corrected them likewise. That changed their energies by +0.02 eV at +3, −0.01 eV at +2, −0.13 eV at 0 and −0.23 eV at −1. In that cell they and the perfect crystal were last relaxed with four k-points in place of one, which by itself changed their energies by up to 0.02 eV. One more state was run in that cell, but at a charge of +1, a carrier that was held in the first cell didn't stay localised there by our test, which can be too strict, so its energy is less sure. DD-RSH-CAM wasn't run in that cell, and its energies at those charges are given the same changes. A still larger cell might move a level by up to as much again, either way. Any other charge takes the change of the nearest one that was repeated.", "As the Fermi level rises through the gap, the defect's charge goes from 0 to −1. (0/−1) lies 0.13 eV above the valence-band top and 1.19 eV below the conduction-band bottom. No positive state was found to be stable in the gap (though the crossing (+1/0) lies only 0.31 eV inside the valence band).", "Counting from the valence-band top, the study from r²SCAN+rVV10's energies, in HSE06's gap of 1.4 eV, has (0/−1) at 0.24 eV. That puts (0/−1) 1.18 eV below HSE06's conduction-band bottom.", "At a charge of −1, it has 1 S at 1.88 Å, and one S atom has moved 1.5 Å away from it. At a charge of 0, with one unpaired electron and 52% of the atoms' spin on one S and one Mo, it has 1 S at 1.91 Å and 2 Mo at 2.32 Å, and one S atom has moved 1.5 Å away from it, and two S have formed a bond of 2.46 Å.", "At a charge of +3 it can rearrange, but the best such structure that was found misses being stable by 0.38 eV where it comes nearest: it has 6 S at 2.25 to 2.64 Å.", "The defect's own relaxation in DD-RSH-CAM gained 0.01 eV at +3, 0.00 eV at +2, 0.01 eV at +1, 0.02 eV at 0, 0.01 eV at −1 and 0.04 eV at −3.", "The search can miss holes that are trapped on separate anions, and the hybrid was given a further start for them only where its notes say so, on one choice of atoms. So a state with several holes may lie lower than any here, by some tenths of an eV or more, which would move or add levels on the valence band's side."]}, "run_times": ["HSE06 single point, with a search for lower states, in our DFT code (48 atoms): 139 s on 8 vCPUs (AMD EPYC).", "HSE06 relaxation, with a search for lower states, in our DFT code, 8 runs (48 to 49 atoms): 68 to 634 s each on 8 vCPUs (AMD EPYC, Intel Xeon).", "HSE06 band edges of the host in our DFT code (3 atoms): 7 s on 16 vCPUs (AMD EPYC).", "HSE06 relaxation of the host's own cell in our DFT code (3 atoms): 12 s on 8 vCPUs (AMD EPYC).", "HSE06 band edges of the host in our DFT code (3 atoms): 26 s on 8 vCPUs (Intel Xeon).", "DD-RSH-CAM single point, with a search for lower states, in our DFT code (48 atoms): 165 s on 8 vCPUs (AMD EPYC).", "DD-RSH-CAM relaxation, with a search for lower states, in our DFT code, 8 runs (48 to 49 atoms): 103 to 1,026 s each on 8 vCPUs (AMD EPYC, Intel Xeon).", "DD-RSH-CAM band edges of the host in our DFT code (3 atoms): 7 s on 16 vCPUs (AMD EPYC).", "DD-RSH-CAM relaxation of the host's own cell in our DFT code (3 atoms): 15 s on 8 vCPUs (Intel Xeon).", "DD-RSH-CAM band edges of the host in our DFT code (3 atoms): 17 s on 8 vCPUs (Intel Xeon).", "HSE06 single point of a reference in our DFT code (4 atoms): 9 s on 8 vCPUs (AMD EPYC).", "r²SCAN+rVV10 single point, with a search for lower states, in our DFT code, 3 runs (48 to 49 atoms): 55 to 75 s each on 8 vCPUs (AMD EPYC, Intel Xeon).", "r²SCAN+rVV10 single point of a reference in our DFT code (4 atoms): 10 s on 8 vCPUs (Intel Xeon).", "G₀W₀ of the host in our DFT code (3 atoms): 116 s on 16 vCPUs (Intel Xeon).", "G₀W₀ of a doped supercell in our DFT code (49 atoms): 31 s on 16 vCPUs (AMD EPYC)."]}